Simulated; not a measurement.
{"fragment": "H2", "formula": "H2", "covered_by": "CH3*, 9 in the cell, or 8.8 a nm²", "face": "IrAl(110)", "about": "Part of a network of reactions for the thermal atomic layer deposition of IrAl on itself. The slab was cut from the crystal at rev-vdW-DF2's lattice (a = 3.006 Å), and is 6.5 Å thick, with its lowest 50% of atoms held and Al and Ir outermost. In rev-vdW-DF2 it had the lowest surface energy, by only 1 to 3%, of 8 endings of 5 low-index faces that aren't polar, each in its smallest cell, at chemical potentials midway between those of the film's equilibria with its two neighbouring solids. In rev-vdW-DF2's tests of this slab with Cl, CO and an adatom, a finer k-mesh than the energies' moved an energy of adsorption by up to 0.04 eV (2.2%), a wider cell (where the site was the same) by 0.02 eV (1.0%), and more held layers by 0.08 eV (4.1%), where the percentages are of those energies' mean size.", "method": "Plane-wave PAW DFT in our DFT code. rev-vdW-DF2 made the structures and vibrations, from starts that learned potentials proposed, and r²SCAN+rVV10, optB88-vdW and RPBE are single points on those structures. optB88-vdW is close kin to rev-vdW-DF2, so their agreement shows little. RPBE has no dispersion, so it binds large fragments too weakly, to the slab and to each other. A star marks what is adsorbed. Energies are electronic, with no zero-point energy unless they say so. PET-MAD ran with D3 dispersion. The slab is Al32Ir32, with its lowest 32 atoms held, in a cell of 1.02 nm² by 25 Å, with a dipole correction. Its k-mesh is 2×2 shifted for structures and 3×3 for energies, which are extrapolated from a Gaussian smearing of 0.2 eV. Each energy had a search for lower electronic states. rev-vdW-DF2's also tested for a magnet, and the other methods have spin only where it found one. In a bond or a structure the slab's atoms are marked (s) and the layer's (l), and z is from the slab's highest atom under the layer alone. Atoms count as bonded within 1.22 times the sum of their covalent radii plus 0.1 Å, and hollows of different stacking aren't told apart. Wavenumbers are with the slab held still, so by the reduced mass the stretch of a bond to one of its atoms is too low, by up to about half where that atom is much the lighter. The layer is held still too, so the stretch of a heavy atom's bond to one of its light atoms can be several times too low. The layer's copies are spectators, and whatever the equation names is added to them. Every structure has that same count, which stay whole on the slab but are arranged anew, and its energy is taken against the layer alone, as its own search arranged it, which needn't be the lowest way. What is added can squeeze the spectators into the rest of a small cell, which can cost more than on a wide face at this coverage. Only a metal atom that is added, bare or in a complex, may bond to spectators, and not if one of its ligands is their like. Any other bond to one counts as another species, and so as another step. Whether such a layer would form, or last at a process's temperature, isn't tested here.", "the_layer_alone_in_rev-vdW-DF2": {"copies_by_their_bonds": {"C to 1 Ir": 7, "C to 1 Al and 1 Ir": 2}}, "known_errors": ["Against 9 binding energies of H, O and small molecules on Ru, Rh and Ir, derived from measurements, the mean absolute error was 0.33 eV (29% of the mean size) in rev-vdW-DF2, 0.49 (43%) in r²SCAN+rVV10, 0.33 (29%) in optB88-vdW and 0.29 (25%) in RPBE. In rev-vdW-DF2, all of them were too strong. RPBE's error is mostly that of NH₃ and two alkanes, which it binds too weakly or not at all. In rev-vdW-DF2, 7 differences between them of over 0.2 eV (0.61 on average) were 25% off, and 100% had the right sign. So rev-vdW-DF2 missed our pass mark (0.2 eV and 25%, with differences under 50% off and 85% right in sign). Trends between faces are barely tested. No measured case had a halogen, a precursor or a large ligand, or was on Mo or a compound.", "That check is of clean faces. Among spectators only two values were checked, water's binding among O on Ru and CO's barrier to burning among O on Rh (with 0.44 of a layer, against the measured 0.5), and the mean absolute error was 0.18 eV (20% of the mean size) in rev-vdW-DF2, 0.33 (37%) in r²SCAN+rVV10, 0.18 (21%) in optB88-vdW and 0.27 (30%) in RPBE. These are too few for a pass.", "A lower arrangement may exist. A fragment that is no step's reactant has seldom had such a start.", "Of 161 random states and tops on covered faces, a search twice as long from another seed found one lower by over 0.1 eV for 29 (18%), by 1.12 eV at most, and only a higher one for 25. It found one for 1 of the 2 that had none.", "In 14 random cases with no spin in the narrower cells, VASP's r²SCAN+rVV10 gave the saddles' heights over their two ends within 0.008 eV of this program's on average (1.0% of their mean size), and 0.04 eV at worst."], "search": "The learned potential PET-MAD relaxed 56 starts, and then 32 changes to the lowest. The starts brought the free molecule down onto the layer or into a hole in it, or took its poses from the clean face, so a lower form may lie behind a barrier. Another learned potential relaxed the lowest again. DFT relaxed 5 of the proposed structures.", "reaction": "H2(g) → H2*", "its_energy_eV": {"covered": {"rev-vdW-DF2": -0.06, "r²SCAN+rVV10": -0.05, "optB88-vdW": -0.08, "RPBE": 0.01, "range": "0.09 eV, of values near zero (0.03 eV without RPBE)", "signs": "too near zero to tell"}, "clean": {"rev-vdW-DF2": -0.04, "r²SCAN+rVV10": -0.04, "optB88-vdW": -0.06, "RPBE": 0.01}}, "rise_from_the_clean_face_eV": {"rev-vdW-DF2": -0.02, "r²SCAN+rVV10": -0.01, "optB88-vdW": -0.02, "RPBE": 0.0, "range": "0.02 eV, of values near zero (0.01 eV without RPBE)", "signs": "too near zero to tell"}, "in_rev-vdW-DF2": {"bonded": "it lies clear of the slab", "bonded_on_the_clean_face": "no bond to the slab", "bonds_to_the_slab_Å": "none, and the nearest contact is 4.86 Å", "own_bonds_Å": {"H1–H2": 0.75}, "bader_charge_e": -0.0, "bader_charges_e": {"H1": -0.0, "H2": 0.0}, "work_function_eV": {"the_layer_alone": 4.48, "with_it": 4.47}, "wavenumbers_cm-1": "37i 97 131 141 179 4280", "to_the_nearest_spectators_Å": ["H1–H(l) 2.66", "H2–H(l) 2.70", "H2–H(l) 2.89"], "structure_Å": "H1 0.00 0.00 4.71; H2 -0.23 0.72 4.69; H(l) 0.98 -0.89 2.41; H(l) -0.92 1.95 2.40; H(l) -2.05 0.17 2.52"}, "doubts": ["Some of these results are doubtful; see the notes after them."], "notes_on_the_results": {"doubts": ["On PET-MAD 17 of 40 starts of H2* on the clean face broke up, so it may split as it lands. Its state is only the lowest that stayed whole."]}, "run_times": ["a search for a fragment's layers with the learned potential PET-MAD (120 atoms): 3,620 s on 16 vCPUs (AMD EPYC).", "anneals by molecular dynamics, and relaxations with a learned potential, and not DFT (100 atoms): 93 s on one shared H100.", "relaxations with a learned potential, and not DFT, 2 runs (100 to 102 atoms): 1 to 2 s each on one shared H100.", "rev-vdW-DF2 relaxation of a slab in our DFT code, 9 runs (100 to 102 atoms): 76 to 435 s each on 16 vCPUs (AMD EPYC, Intel Xeon).", "rev-vdW-DF2 single point on a slab in our DFT code, with a search for lower electronic states, 4 runs (100 to 102 atoms): 21 to 254 s each on 16 vCPUs (AMD EPYC).", "a search for a fragment's poses with the learned potential PET-MAD (66 atoms): 129 s on 16 vCPUs (AMD EPYC).", "a search for a fragment's poses among spectators with the learned potential PET-MAD (102 atoms): 286 s on 16 vCPUs (Intel Xeon).", "r²SCAN+rVV10 single point on a slab in our DFT code, with a search for lower electronic states, 2 runs (100 to 102 atoms): 94 to 103 s each on 16 vCPUs (AMD EPYC).", "optB88-vdW single point on a slab in our DFT code, with a search for lower electronic states, 2 runs (100 to 102 atoms): 46 to 152 s each on 16 vCPUs (AMD EPYC, Intel Xeon).", "RPBE single point on a slab in our DFT code, with a search for lower electronic states, 2 runs (100 to 102 atoms): 26 to 75 s each on 16 vCPUs (AMD EPYC, Intel Xeon).", "rev-vdW-DF2 force constants of an adsorbate by finite differences in our DFT code (102 atoms): 218 s on 16 vCPUs (Intel Xeon)."]}